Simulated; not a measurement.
{"formula": "Ba3IrO6", "space_group": "Fm-3m", "property": "band gap", "method": {"name": "HSE06, without phonons or spin–orbit coupling", "program": "dft", "known_error": "In our one test on a magnet of a 4d or 5d metal HSE06's gap was about 2 eV wider than the measured one, and in 44 magnetic insulators of 3d metals it missed by 0.7 eV on average."}, "notes": ["Whether the gap is direct is judged in the zone of the magnetic cell, which is twice as large as the crystal's primitive cell and folds its bands.", "Spin–orbit coupling, which is left out, may change this gap.", "The remaining notes are on the crystal's structure and ground state.", "The magnetic orders were compared without spin–orbit coupling, which is strong on Ir, and can change which is lowest.", "r²SCAN can choose the wrong magnetic order, or give one to a crystal that really has none."], "caution": "The crystal's structure or ground state is in some doubt; see the notes after the results.", "values": {"band_gap_eV": 1.8, "gap_type": "indirect", "least_direct_gap_eV": 1.95, "band_gap_with_spin_orbit_eV": null}, "structure": {"cell": {"a": 8.804}, "sites": [["Ba", "4a", 0, 0, 0], ["Ba", "8c", 0.25, 0.25, 0.25], ["Ir", "4b", 0.5, 0.5, 0.5], ["O", "24e", 0.282, 0, 0]], "relaxed_in": "r²SCAN", "starting_structure": "a calculated one from the Open Quantum Materials Database"}, "ground_state": {"method": "r²SCAN", "program": "dft", "energy_above_hull_meV_per_atom": 47, "band_gap_eV": 0.65, "band_gap_with_spin_orbit_eV": 0.67, "magnetic_order": "antiferromagnetic"}, "notes_on_the_results": {"notes": ["HSE06 with spin–orbit coupling isn't set up here for magnets. The change that the coupling makes in r²SCAN would leave a gap of 1.83 eV, but what it does to this partly filled shell there needn't hold in HSE06.", "The remaining notes are on the crystal's structure and ground state.", "The crystal lies 47 meV per atom above another structure of this formula, one from OQMD in space group C2/m."]}, "run_times": {"this_property": ["HSE06 single point (20 atoms, 32 k-points, spin-polarised): 31 s on 16 vCPUs (AMD EPYC)."]}}